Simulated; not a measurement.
{"formula": "CrVI4", "space_group": "P-1", "property": "relaxed structure and formation energy", "method": {"name": "r²SCAN+U+rVV10 (U = 1 eV on Cr and 1 eV on V)", "program": "our DFT code", "known_error": "On oxides and halides with a U in our tests, it missed measured formation enthalpies by 0.03 eV per atom and volumes by 2% on average. Its competing phases and elements may have used any of our builds. Put on one zero, their energies agreed within 0.13 meV per atom in nine of ten, but about one magnetic run in fifty ended in another state."}, "notes": ["A learned potential took the relaxation's first steps, and DFT finished it. No distortion of lower symmetry was looked for, except any that an order of spins or orbitals brings, so the crystal may be unstable against one.", "The values with spin–orbit coupling rest on a further run, with no atom moved and the spins started along c. All the others leave it out. In our tests on six compounds, our DFT code and VASP differed by 0.01 eV per atom on average in the coupling's effect on the formation energy.", "The hull is built from a list of measured and predicted phases of these elements, in the same method. Most of those were relaxed by a learned potential and then loosely by DFT, which in a few left the potential's cell as it was.", "The energies of the metals with a U, and of O₂, F₂ and Cl₂, each have a shift that is fitted to measured formation enthalpies.", "A label such as I1 counts that element's sites, in the structure's order.", "The formation energy is relative to Cr's fitted energy, V's fitted energy and solid I₂.", "Our list of phases has no other structure of this formula, so none was compared.", "Its gap is called direct or indirect in the zone of the magnetic cell, which is twice as large as the crystal's primitive cell and folds its bands.", "In our tests on five chlorides and bromides, the gap in r²SCAN with a U was up to 1.5 eV too narrow.", "r²SCAN+U+rVV10 can choose the wrong magnetic order, or give one to a crystal that really has none.", "With a U, an order of the d orbitals can distort a crystal far more than it really does."], "caution": "Some of these results are doubtful; see the notes after them.", "values": {"formation_energy_eV_per_atom": -0.663, "energy_above_hull_meV_per_atom": 9, "band_gap_eV": 0.9, "gap_is_direct": false, "least_direct_gap_eV": 0.95, "density_g_per_cm3": 5.12, "volume_Å3_per_atom": 33.03, "magnetic_order": "antiferromagnetic", "kind_of_order_is_decided_in_this_method": false, "net_moment_μB_per_formula_unit": 0.0, "formation_energy_with_spin_orbit_eV_per_atom": -0.644, "band_gap_with_spin_orbit_eV": 0.89, "dimensions_of_bonding": 2, "is_polar": false, "nearest_neighbours_Å": {"Cr–I": 2.76, "V–I": 2.85}, "neighbours": {"Cr": "6 I at 2.76 to 3.10 Å [CrI₆ octahedron, uneven bonds, angles 87 to 93°]", "V": "6 I (3 at 2.85, 1 at 2.86 and 2 at 2.89 Å) [VI₆ octahedron]", "I1": "2 Cr at 2.76 and 3.09 Å and 1 V at 2.85 Å", "I2": "1 Cr at 2.81 Å and 2 V at 2.86 and 2.89 Å", "I3": "1 Cr at 2.81 Å and 2 V at 2.85 and 2.89 Å", "I4": "2 Cr at 2.76 and 3.10 Å and 1 V at 2.85 Å"}, "shortest_distances_of_other_pairs_Å": {"Cr–V": 4.0}, "lowest_mixture_of_other_formulas": [{"formula": "CrI2", "space_group": "C2/m", "share_of_atoms": 0.5, "formation_energy_eV_per_atom": -0.569, "structure_is_from": "the Materials Project"}, {"formula": "VI2", "space_group": "P-3m1", "share_of_atoms": 0.5, "formation_energy_eV_per_atom": -0.774, "structure_is_from": "the Materials Project"}], "energy_above_that_mixture_meV_per_atom": 9}, "structure": {"cell": {"a": 7.827, "b": 8.042, "c": 8.125, "alpha": 104.77, "beta": 117.05, "gamma": 105.05}, "sites": [["Cr", "2i", 0.2494, 0.2482, 0.2491], ["V", "2i", 0.2511, 0.7524, 0.2513], ["I", "2i", 0.0253, 0.0697, 0.7784], ["I", "2i", 0.0431, 0.5932, 0.8113], ["I", "2i", 0.4548, 0.906, 0.6907], ["I", "2i", 0.4772, 0.4307, 0.7211]], "relaxed_in": "r²SCAN+U+rVV10 (U = 1 eV on Cr and 1 eV on V)", "before_relaxation": {"source": "a calculated one from the Alexandria database", "space_group": "C2/m", "cell": {"a": 16.064, "b": 4.092, "c": 7.176, "beta": 114.16}, "sites": [["Cr", "2a", 0, 0, 0], ["V", "2d", 0, 0.5, 0.5], ["I", "4i", 0.1096, 0, 0.4438], ["I", "4i", 0.3933, 0, 0.0737]]}}, "notes_on_the_results": {"notes": ["The crystal's relaxation began in space group C2/m with 6 atoms in the primitive cell, and didn't keep that symmetry.", "Through its 6 I, Cr shares edges with 2 Cr and 4 V. Through its 6 I, V shares edges with 4 Cr and 2 V.", "The strongest bonds, judged by their lengths, form layers, and the shortest contact between those is I–I at 4.18 Å.", "The magnetic order is undecided, since the lowest states are too close to rank with confidence.", "The gap depends on the order: in r²SCAN+U+rVV10 and on the same k-points, another state, with a net moment of 7.0 μB per formula unit, has a gap that is 0.45 eV narrower.", "Against the structure on which the magnetic orders were first compared, the lowest one's relaxation strains the crystal by up to 2.9% and shifts atoms by up to 0.12 Å.", "Occupations of the d shells' natural orbitals, out of 1 for each spin, with U = 1 eV on Cr and 1 eV on V: Cr, majority 0.99 × 4, 0.39 and minority 0.17, 0.09, 0.04, 0.03 × 2; V, majority 0.99 × 2, 0.98, 0.21, 0.19 and minority 0.14, 0.13, 0.03 × 3.", "The electrons with a U may settle in several states, and this is the lowest that a search found in this cell. The orbitals with a U have less symmetry than the starting structure, and the atoms were free to follow."]}, "run_times": {"relaxation_and_ground_state": ["The learned potential PET-OMat, first guess at the structure, which DFT may not use (6 atoms): 8 s on 4 vCPUs (Intel Xeon).", "Our DFT code, r²SCAN+U+rVV10 single point, 14 runs (6 atoms, spin-polarised): from 10 s (135 k-points, light settings) to 48 s (144 k-points, light settings) on 4 vCPUs, summing to 5.6 min.", "Our DFT code, r²SCAN+U+rVV10 single point, 38 runs (spin-polarised): from 5 s (12 atoms, 48 k-points, light settings) to 2.5 min (24 atoms, 48 k-points, light settings) on 16 vCPUs, summing to 15 min.", "Our DFT code, r²SCAN+U+rVV10 search for the lowest filling of the orbitals, 3 runs (spin-polarised, light settings): from 27 s (6 atoms, 15 k-points) to 1.8 min (24 atoms, 4 k-points) on 4 vCPUs (Intel Xeon), summing to 2.9 min.", "Our DFT code, r²SCAN+U+rVV10 relaxation, 24 runs (spin-polarised): from 10 s (6 atoms, 225 k-points, 2 steps) to 3.2 min (24 atoms, 24 k-points, 7 steps) on 16 vCPUs, summing to 23 min.", "Our DFT code, r²SCAN+U+rVV10 single point with band energies, 3 runs (24 atoms, spin-polarised): from 39 s (18 k-points, bands at 13 k-points) to 3.0 min (72 k-points, bands at 53 k-points) on 16 vCPUs, summing to 5.5 min.", "Our DFT code, r²SCAN+U+rVV10+SOC single point with band energies (24 atoms, 18 k-points, bands at 13 k-points): 2.4 min on 16 vCPUs (Intel Xeon).", "Together these used 13 vCPU-hours."]}}